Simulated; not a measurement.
{"formula": "Sr2O(CN2)", "space_group": "R-3m", "property": "point defect", "of": {"defect": "Li on Sr's site"}, "method": {"name": "r²SCAN supercell at one k-point, searched from several starting structures in PBEsol, corrected for its size, and set against HSE06's band edges", "program": "VASP 6.6.1, with our DFT code for the band edges and the permittivity, and pydefect 0.10.1 for the correction", "known_error": "Twenty-four acceptors' levels were 0.26 eV from measured ones on average, and mostly too deep, and localised holes were up to 0.8 eV too deep; formation energies were 0.5 eV off for Schottky and Frenkel pairs, nearly all in halides, and a like calculation of neutral oxygen vacancies was 0.8 eV off."}, "notes": ["Charges from +3 to −1 were calculated, in a supercell of 48 atoms whose images lie 9.9 Å apart. There, at one mean-value k-point, away from Γ, VASP relaxed 15 defect structures with PBEsol, and then, with r²SCAN, the best at each charge that the defect held. A relaxation stops, often at its first step in the second functional, once it is predicted to gain under 4 meV more in the first or 8 meV in the second, and that gain is counted. One that runs out of steps may have up to 50 meV left. The size correction (after Kumagai and Oba) uses a static permittivity of 10.6 to 11.8 by axis.", "The remaining notes are on the crystal's structure and ground state.", "The gap in r²SCAN is typically 20 to 30% too narrow, by our tests."], "caution": "Some of these results are doubtful; see the notes after them.", "values": {"host_band_gap_eV": 4.91, "stable_charges": [0, -1], "further_charges_may_be_stable": true, "transition_levels": [{"charges": "0/-1", "above_valence_band_eV": 0.93, "below_conduction_band_eV": 3.99, "kind": "hole localised at the defect"}], "formation_energy_with_fermi_level_at_valence_band_top_eV": {"+1": 3.42, "0": 2.59, "-1": 3.52}, "formation_energy_with_fermi_level_in_mid_gap_eV": 1.06, "growth_for_these_energies": {"favours_the_defect": "most", "chemical_potentials_from_elements_at_0_K_eV": {"Li": -0.93, "Sr": -1.87}, "in_equilibrium_with": ["the phases into which the crystal would decompose, in its place", "elemental C", "N₂ gas at 1000 K and 1 bar", "solid SrO from the Materials Project", "solid SrCN₂ from the Materials Project", "solid Li₂O from the Materials Project"]}, "unpaired_electrons": {"0": 1, "-1": 0}, "capture_of_a_carrier": {"charge_before": 0, "captures": "electron", "zero_phonon_line_eV": 3.99, "relaxation_energy_eV": 0.78, "mean_phonon_energy_meV": 51, "huang_rhys_factor": 15.3, "classical_barrier_to_nonradiative_capture_eV": 3.33, "emission_peak_if_radiative_eV": 3.21, "emission_width_at_300_K_eV": 0.54}}, "structure": {"cell": {"a": 3.806, "c": 24.217}, "sites": [["Sr", "6c", 0, 0, 0.2268], ["C", "3a", 0, 0, 0], ["O", "3b", 0, 0, 0.5], ["N", "6c", 0, 0, 0.0507]], "relaxed_in": "r²SCAN", "starting_structure": "a calculated one, made by putting other elements into a structure from the Materials Project or the Crystallography Open Database and relaxing it with the learned potential PET-OMat"}, "ground_state": {"method": "r²SCAN", "program": "our DFT code", "energy_above_hull_meV_per_atom": 27, "magnetic_order": "none"}, "notes_on_the_results": {"notes": ["Aligned by the mean electrostatic potential, HSE06's valence-band top lies 0.56 eV below r²SCAN's, and its conduction-band bottom 0.32 eV above r²SCAN's, whose gap is 4.03 eV with the supercell's settings. Unless it is said below, a deep level stays put while those edges move, so its depth changes by that edge's shift.", "At the level (0/−1) the hole is localised on and around one N (one with 1 C, 1 Li and 2 Sr neighbours). Its energy is taken from the orbital that it empties, in the distorted cell with that orbital filled, since r²SCAN would spread it out, and moves with the valence-band top from r²SCAN to HSE06. It isn't known whether the defect can turn positive, since no starting structure put a second hole into the first one's distortion.", "At a charge of −1, it has 3 N at 2.08 Å, where Sr had 3 N at 2.58 Å and 3 O at 2.64 Å (of which 3 O are now 3.37 to 3.41 Å away), and lies 0.8 Å off the site. At a charge of 0 the defect has the localised hole. 42% of its orbital is on one N, with 40% on another N nearby. The first N's bond to C, of 1.23 Å, hardly changes, its bond to Li, of 2.09 Å, lengthens by 0.07 Å, and its 2 bonds to Sr, of 2.60 Å, lengthen by between 0.14 and 0.17 Å.", "These energies put the crystal 27 meV per atom above its competing phases of other formulas, which is within the functional's error, so it is taken as level with them, which narrows the chemical potentials' range or fixes them.", "At a charge of 0 the defect can capture an electron from the conduction-band bottom, which frees 3.99 eV. The atoms then move, by 2.5 amu^½ Å in mass-weighted distance, and give 0.78 eV to phonons, so the emission peaks at 3.21 eV. Of that relaxation, 0.40 eV is the correction for the cell's size, mostly for the ions' polarisation beyond it. The motion and its forces are only those within the cell. By the forces that set off that motion, the phonons' mean energy is 51 meV, and so the Huang–Rhys factor is 15. That makes the band 0.47 eV wide at half its height in the cold, and 0.54 eV at 300 K. The two states' parabolas cross 3.3 eV up, which is the classical barrier to capture without light. Any error in HSE06's gap passes into these energies. Stiff modes rule the phonons' mean energy, so the Huang–Rhys factor is a lower bound. In our tests in GaN, this method's emission peaks were 0.15 to 0.9 eV too low.", "By this method a hole also traps itself in the perfect crystal, by 0.50 eV, so no more than the rest of its depth binds it to the defect.", "N₂ and O₂ are taken as no richer than at 1000 K and 1 bar, and all else is at 0 K. With the Fermi level less than 1.39 eV below the conduction-band bottom its energy is below zero, so it would form until it had pushed the Fermi level back.", "Only the nearest neighbours are listed, so longer bonds may be left out. HSE06 often makes so wide a gap too narrow, by a few tenths of an eV or, in the widest, by over 2 eV, so levels may lie further from one edge or both than is given, and one just inside the true gap may be missed. The edges' error also passes into the formation energies of charged states, and of those with a shallow or localised carrier."]}, "run_times": {"this_property": ["Our DFT code, r²SCAN single point (6 atoms, 100 k-points): 4 s on 4 vCPUs (AMD EPYC).", "Our DFT code, HSE06 single point with band energies (6 atoms, 50 k-points, bands at 2 k-points): 16 s on 16 vCPUs (AMD EPYC).", "Our DFT code, r²SCAN single point with band energies (6 atoms, 256 k-points, bands at 4 k-points): 6 s on 4 vCPUs (AMD EPYC).", "Our DFT code, r²SCAN DFPT Γ-point phonons, permittivity and Born charges with their ground state (6 atoms, 100 k-points, further k-points of its own for the field's response): 22 s on 4 vCPUs (AMD EPYC).", "pydefect, finite-size charge corrections, 22 runs: 2 to 4 s each on 4 vCPUs, summing to 53 s.", "Its runs, timed or not, include those on the perfect crystal, and any on an element, but not those behind its hull of competing phases."]}}